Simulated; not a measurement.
{"formula": "TiTaPd2", "space_group": "P4/mmm", "property": "magnetic ground state among collinear orders", "method": {"name": "r²SCAN", "program": "dft", "known_error": "On metals with no moment on V to Ni or in an f shell in our tests, it told rightly whether a magnet has a net moment or is an antiferromagnet in 4 of 7, gave moments to 7 of 18 that have no magnetic order, and made weak magnets' moments several times too large. Its competing phases and elements may have used any of our builds. Put on one zero, their energies agreed within 0.13 meV per atom in nine of ten, but about one magnetic run in fifty ended in another state."}, "notes": ["The moments are spins alone, and a site's is that within a sphere whose radius is about 0.4 of its atom's shortest bond.", "The values with spin–orbit coupling rest on a further run, with no atom moved and the spins started along c. All the others leave it out.", "r²SCAN can give a metal moments that are too large, or that the real one lacks, and can choose the wrong order."], "caution": "Some of these results are doubtful; see the notes after them.", "structure": {"cell": {"a": 2.813, "c": 7.953}, "sites": [["Ti", "1a", 0, 0, 0], ["Ta", "1b", 0, 0, 0.5], ["Pd", "2h", 0.5, 0.5, 0.2447]], "relaxed_in": "r²SCAN", "starting_structure": "a calculated one from the Alexandria database"}, "values": {"magnetic_order": "antiferromagnetic", "kind_of_order_is_decided_in_this_method": false, "net_moment_μB_per_formula_unit": 0.0, "site_moments_μB": {"Ti": [0.63, -0.63]}, "with_spin_orbit": {"sizes_of_spin_moments_μB": {"Ti": 0.63}}, "without_it_on_the_same_k_points": {"sizes_of_spin_moments_μB": {"Ti": 0.63}}, "list_of_orders": [{"order": "the ground state's order (spins opposed in none of the Ti–Ti pairs at 2.81 Å, none at 3.98 Å and all at 7.95 Å)", "energy_meV_per_magnetic_atom": -2.3}, {"order": "parallel spins", "energy_meV_per_magnetic_atom": 0}, {"order": "spins opposed in none of the Ti–Ti pairs at 2.81 Å, none at 3.98 Å and half at 7.95 Å", "energy_meV_per_magnetic_atom": 0.1}, {"order": "spins opposed in 1/4 of the Ti–Ti pairs at 2.81 Å, half at 3.98 Å and none at 7.95 Å", "energy_meV_per_magnetic_atom": 9.7}]}, "ground_state": {"method": "r²SCAN", "program": "dft", "energy_above_hull_meV_per_atom": 83}, "notes_on_the_results": {"notes": ["By their coarse meshes of k-points, the list's energies can be several meV off.", "The magnetic order is undecided, since the lowest states are too close to rank with confidence. One of them has a net moment of 0.8 μB per formula unit, and the values are for another. Spins are parallel out to 6.29 Å, and opposed in 1/3 of the Ti–Ti pairs at 7.95 Å and in 2/3 at 8.44 Å. The spins form alternating (001) layers, 8.0 Å apart.", "This is the lowest state found from 11 collinear starts. The list's distances and energies, per Ti, are from rougher runs with fewer k-points, on the structure relaxed from parallel spins. With the full k-points, and relaxed only where that promised a gain, this state lies 0.6 meV per Ti below parallel spins. Relaxing this order promised next to no gain, so its structure is the one to which the parallel start relaxed. The list leaves out further states, from +19.7 up."]}}